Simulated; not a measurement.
{"fragment": "Cu", "formula": "Cu", "covered_by": "C2H5*, 9 in the cell, or 6.2 a nm²", "face": "θ-CuAl₂(001)", "about": "Part of a network of reactions for the thermal atomic layer deposition of CuAl2 on itself. The slab was cut from the crystal at rev-vdW-DF2's lattice (a = 6.044, c = 4.870 Å), and is 7.1 Å thick, with its lowest 55% of atoms held and Al outermost. In rev-vdW-DF2 it had the lowest surface energy of 29 endings of 9 low-index faces that aren't polar, each in its smallest cell, at chemical potentials midway between those of the film's equilibria with its two neighbouring solids. In rev-vdW-DF2's tests of this slab with Cl, CO and an adatom, a finer k-mesh than the energies' moved an energy of adsorption by up to 0.07 eV (5.8%), a wider cell (where the site was the same) by 0.02 eV (1.8%), and more held layers by 0.10 eV (8.0%), where the percentages are of those energies' mean size. The film is taken to be this form of the crystal, though it may grow in another, or be amorphous.", "method": "Plane-wave PAW DFT in our DFT code. rev-vdW-DF2 made the structures and vibrations, from starts that learned potentials proposed, and r²SCAN+rVV10, optB88-vdW and RPBE are single points on those structures. optB88-vdW is close kin to rev-vdW-DF2, so their agreement shows little. RPBE has no dispersion, so it binds large fragments too weakly, to the slab and to each other. A star marks what is adsorbed. Energies are electronic, with no zero-point energy unless they say so. PET-MAD ran with D3 dispersion. The slab is Al64Cu24, with its lowest 48 atoms held, in a cell of 1.46 nm² by 25 Å, with a dipole correction. Its k-mesh is 3×3 for structures and 3×3 for energies, which are extrapolated from a Gaussian smearing of 0.2 eV. Each energy had a search for lower electronic states. rev-vdW-DF2's also tested for a magnet, and the other methods have spin only where it found one. In a bond or a structure the slab's atoms are marked (s) and the layer's (l), and z is from the slab's highest atom under the layer alone. Atoms count as bonded within 1.22 times the sum of their covalent radii plus 0.1 Å, and hollows of different stacking aren't told apart. Wavenumbers are with the slab held still, so by the reduced mass the stretch of a bond to one of its atoms is too low, by up to about half where that atom is much the lighter. The layer is held still too, so the stretch of a heavy atom's bond to one of its light atoms can be several times too low. The layer's copies are spectators, and whatever the equation names is added to them. Every structure has that same count, which stay whole on the slab but are arranged anew, and its energy is taken against the layer alone, as its own search arranged it, which needn't be the lowest way. What is added can squeeze the spectators into the rest of a small cell, which can cost more than on a wide face at this coverage. Only a metal atom that is added, bare or in a complex, may bond to spectators, and not if one of its ligands is their like. Any other bond to one counts as another species, and so as another step. Whether such a layer would form, or last at a process's temperature, isn't tested here.", "the_layer_alone_in_rev-vdW-DF2": {"copies_by_their_bonds": {"C to 1 Al": 9}, "it_rebuilds_the_face": "It moves atoms of the slab by up to about 0.8 Å."}, "known_errors": ["Against 9 binding energies of H, O and small molecules on Ru, Rh and Ir, derived from measurements, the mean absolute error was 0.33 eV (29% of the mean size) in rev-vdW-DF2, 0.49 (43%) in r²SCAN+rVV10, 0.33 (29%) in optB88-vdW and 0.29 (25%) in RPBE. In rev-vdW-DF2, all of them were too strong. RPBE's error is mostly that of NH₃ and two alkanes, which it binds too weakly or not at all. In rev-vdW-DF2, 7 differences between them of over 0.2 eV (0.61 on average) were 25% off, and 100% had the right sign. So rev-vdW-DF2 missed our pass mark (0.2 eV and 25%, with differences under 50% off and 85% right in sign). Trends between faces are barely tested. No measured case had a halogen, a precursor or a large ligand, or was on Mo or a compound.", "That check is of clean faces. Among spectators only two values were checked, water's binding among O on Ru and CO's barrier to burning among O on Rh (with 0.44 of a layer, against the measured 0.5), and the mean absolute error was 0.18 eV (20% of the mean size) in rev-vdW-DF2, 0.33 (37%) in r²SCAN+rVV10, 0.18 (21%) in optB88-vdW and 0.27 (30%) in RPBE. These are too few for a pass.", "A lower arrangement may exist. A fragment that is no step's reactant has seldom had such a start.", "Of 161 random states and tops on covered faces, a search twice as long from another seed found one lower by over 0.1 eV for 29 (18%), by 1.12 eV at most, and only a higher one for 25. It found one for 1 of the 2 that had none.", "In 14 random cases with no spin in the narrower cells, VASP's r²SCAN+rVV10 gave the saddles' heights over their two ends within 0.008 eV of this program's on average (1.0% of their mean size), and 0.04 eV at worst."], "search": "The learned potential PET-MAD relaxed 120 starts, and then 64 changes to the lowest. Some were set aside, as a spectator rose out of contact with the slab (12 starts); one of the slab's atoms left its site (6 starts). Another learned potential relaxed the lowest again. DFT relaxed 5 of the proposed structures.", "reaction": "Cu(solid) → Cu*", "its_energy_eV": {"covered": {"rev-vdW-DF2": -0.07, "r²SCAN+rVV10": -0.2, "optB88-vdW": -0.1, "RPBE": -0.06, "range": "0.14 eV, 130% of their mean size (0.13 eV without RPBE)", "signs": "agree"}, "clean": {"rev-vdW-DF2": 0.4, "r²SCAN+rVV10": 0.4, "optB88-vdW": 0.36, "RPBE": 0.32}}, "rise_from_the_clean_face_eV": {"rev-vdW-DF2": -0.47, "r²SCAN+rVV10": -0.59, "optB88-vdW": -0.47, "RPBE": -0.39, "range": "0.20 eV, 42% of their mean size (0.12 eV without RPBE)", "signs": "agree"}, "in_rev-vdW-DF2": {"bonded": "Cu to 7 Al and 2 Cu", "bonded_on_the_clean_face": "Cu to 4 Al and 2 Cu", "bonds_to_the_slab_Å": {"Cu1–Al(s)": [2.37, 2.42, 2.43, 2.47, 2.65, 2.82, 2.86], "Cu1–Cu(s)": [2.62, 2.62]}, "bader_charge_e": -1.65, "work_function_eV": {"the_layer_alone": 4.26, "with_it": 4.19}, "wavenumbers_cm-1": "139 146 212", "to_the_nearest_spectators_Å": ["Cu1–H(l) 3.80", "Cu1–C(l) 3.90", "Cu1–C(l) 3.90"], "structure_Å": "Cu1 0.00 0.00 -1.06; Al(s) 1.30 -0.35 -3.07; Al(s) -1.67 -1.52 -2.82; Al(s) -0.65 1.58 -2.84; Cu(s) -2.57 0.42 -1.40; Cu(s) 0.16 -2.60 -1.37; Al(s) -1.36 2.26 -0.04; Al(s) -1.30 -1.26 0.46; Al(s) 1.62 1.73 -0.52; Al(s) 2.19 -1.45 -0.66; H(l) 2.55 0.19 1.76; C(l) -0.75 2.47 1.87; C(l) -1.43 -0.96 2.44"}, "doubts": ["Some of these results are doubtful; see the notes after them."], "notes_on_the_results": {"doubts": ["Cu*, with the layer, moves an atom of the slab by about 1.55 Å, so it doesn't simply lie on the face as that was cut.", "Cu* has an atom of Cu sunk below the slab's outer ones, and lies 0.25 eV in rev-vdW-DF2 under its lowest pose without that. Sites under a face weren't sought, so another face's or fragment's may have been missed.", "Cu* on the clean face moves distant atoms of the slab by up to 0.63 Å, so its energy may include a change of the face itself."]}, "run_times": ["a search for a fragment's layers with the learned potential PET-MAD (200 atoms): 8,650 s on 16 vCPUs (AMD EPYC).", "anneals by molecular dynamics, and relaxations with a learned potential, and not DFT (151 atoms): 154 s on one shared H100.", "relaxations with a learned potential, and not DFT, 2 runs (151 to 152 atoms): 1 s each on one shared H100.", "rev-vdW-DF2 relaxation of a slab in our DFT code, 5 runs (151 atoms): 136 to 334 s each on 16 vCPUs (AMD EPYC).", "rev-vdW-DF2 single point on a slab in our DFT code, with a search for lower electronic states, 5 runs (151 to 152 atoms): 45 to 400 s each on 16 vCPUs (AMD EPYC).", "a search for a fragment's poses with the learned potential PET-MAD (89 atoms): 110 s on 16 vCPUs (AMD EPYC).", "a search for a fragment's poses among spectators with the learned potential PET-MAD (152 atoms): 1,718 s on 16 vCPUs (AMD EPYC).", "rev-vdW-DF2 relaxation of a slab in our DFT code, 5 runs (152 atoms): 130 to 420 s each on 32 vCPUs (AMD EPYC, Intel Xeon).", "r²SCAN+rVV10 single point on a slab in our DFT code, with a search for lower electronic states, 3 runs (151 to 152 atoms): 179 to 243 s each on 16 vCPUs (AMD EPYC).", "optB88-vdW single point on a slab in our DFT code, with a search for lower electronic states, 3 runs (151 to 152 atoms): 54 to 71 s each on 16 vCPUs (AMD EPYC).", "RPBE single point on a slab in our DFT code, with a search for lower electronic states, 3 runs (151 to 152 atoms): 45 to 67 s each on 16 vCPUs (AMD EPYC, Intel Xeon).", "rev-vdW-DF2 force constants of an adsorbate by finite differences in our DFT code (152 atoms): 155 s on 16 vCPUs (AMD EPYC)."]}